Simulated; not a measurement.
{"formula": "MgSnN2", "space_group": "Pna2_1", "property": "spontaneous polarisation and its reversal", "method": {"name": "r²SCAN, by the Berry phase along a path from a relaxed non-polar structure, at 0 K", "program": "The DFT code, with our own scripts for that structure, the path, the branch and the barrier", "known_error": "In our tests on 22 ferroelectric phases, the polarisation at 0 K was typically 28% from the one measured at finite temperature and usually too high, by half or more in all five with barriers under 5 meV per atom. At worst it was 6.6 times the measured one in SrBi₂Ta₂O₉ and 3.5 times in Sn₂P₂S₆, or 1.9 and 2.3 times other published values, which we took up only after seeing those misses. No measurement tests the barrier or the field."}, "notes": ["The polarisation is the change from the reference, a non-polar structure halfway to the reversed crystal, on the one branch that the Berry phase follows over 7 points of a path from there to the crystal, which are interpolated and not relaxed. It is the charge that this route carries, and one that moves other atoms, or turns whole molecules, can give another size or the opposite sign.", "The reference was relaxed with its symmetry held, and is given with its own axes, origin and order of sites.", "The shifts of the crystal's sites run from the reference to the crystal, and are measured from the mean of the N atoms.", "The ideal field comes from the path's steepest slope of the energy against the polarisation, with the whole crystal turning over at once. Real crystals switch at far lower fields, by moving the walls between domains, if they don't break down first.", "The values leave out spin–orbit coupling.", "The remaining notes are on the crystal's structure and ground state.", "The gap in r²SCAN is typically 20 to 30% too narrow, by our tests."], "caution": "Some of these results are doubtful; see the notes after them.", "structure": {"cell": {"a": 5.913, "b": 6.878, "c": 5.477}, "sites": [["Mg", "4a", 0.0831, 0.1245, 0], ["Sn", "4a", 0.0834, 0.6257, 0.0029], ["N", "4a", 0.0788, 0.622, 0.3821], ["N", "4a", 0.0852, 0.1276, 0.3844]], "relaxed_in": "r²SCAN", "starting_structure": "a calculated one from the Materials Project"}, "values": {"spontaneous_polarisation_μC_per_cm2": 112, "switching_barrier_upper_bound_meV_per_atom": 77.2, "polar_well_depth_upper_bound_meV_per_atom": 68.1, "ideal_switching_field_upper_bound_MV_per_cm": 24.9, "its_components_along_the_axes_μC_per_cm2": {"c": 112}, "quanta_between_branches_μC_per_cm2": {"c": 39.4}, "shifts_along_the_polarisation_Å": {"Mg": 0.64, "Sn": 0.66, "N1": -0.01, "N2": 0.01}, "reference_band_gap_eV": 1.42, "reference_energy_above_the_crystal_meV_per_atom": 68.1, "reference_structure": {"space_group": "Pnma", "cell": {"a": 6.252, "b": 4.54, "c": 7.36}, "sites": [["Mg", "4c", 0.0827, 0.25, 0.1203], ["Sn", "4c", 0.0836, 0.25, 0.6313], ["N", "4c", 0.4149, 0.25, 0.6273], ["N", "4c", 0.4256, 0.25, 0.1179]]}}, "ground_state": {"method": "r²SCAN", "program": "dft", "energy_above_hull_meV_per_atom": 0, "magnetic_order": "none"}, "notes_on_the_results": {"notes": ["The path has a hump, 62% of the way from the crystal to the reference. It may be far smaller or absent on a better path, and another route could be easier. Without the hump, the barrier would be the reference's own height.", "The path has a gap at every point that was calculated."]}, "run_times": {"this_property": ["r²SCAN relaxation, 2 runs (16 atoms): 35 s (54 k-points, 3 steps) and 95 s (48 k-points, 11 steps) on 4 vCPUs (Intel Xeon).", "r²SCAN single point (16 atoms, 200 k-points): 35 s on 4 vCPUs (Intel Xeon).", "r²SCAN single point with band energies (16 atoms, 54 k-points, bands at 72 k-points): 4 s on 16 vCPUs (AMD EPYC).", "r²SCAN single point with band energies (16 atoms, 54 k-points, bands at 11 k-points): 12 s on 4 vCPUs (Intel Xeon).", "r²SCAN single point with Berry-phase polarisation, 7 runs (16 atoms, 240 k-points): 34 s to 1.7 min each on 4 vCPUs, summing to 7.7 min.", "Together these used 44 vCPU-minutes."]}}